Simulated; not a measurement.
{"formula": "Zn4SeS3", "space_group": "R3m", "property": "point defect", "of": {"defect": "F on Se's site"}, "method": {"name": "DD-RSH-CAM supercell at one k-point, with the atoms held where r²SCAN left them after a search in PBEsol, and corrected for its size", "program": "VASP 6.6.1, with our DFT code for the band gap and the permittivities, and pydefect 0.10.1 for the correction", "known_error": "Seventeen donors' levels were 0.19 eV from measured ones on average, but the six deeper than 0.1 eV were 0.4 off and the worst 1.7."}, "notes": ["VASP then ran DD-RSH-CAM on four of the defect's structures and on the perfect cell, with the atoms held. Those are the states that were stable in r²SCAN or might become so, and the hybrid hasn't tested any other charge. The valence-band top is the perfect cell's highest level, moved by r²SCAN's step from its k-point to the true top, and the gap of 3.3 eV is DD-RSH-CAM's by our DFT code. DD-RSH-CAM's share of exact exchange falls from 100% at short range to 18% at long range, which is the inverse of the crystal's electronic permittivity, and is half way between at 0.4 Å.", "Only the nearest neighbours are listed, so longer bonds may be left out.", "The remaining notes are on the crystal's structure and ground state.", "The gap in r²SCAN is typically 20 to 30% too narrow, by our tests."], "caution": "Some of these results are doubtful; see the notes after them.", "structure": {"cell": {"a": 3.859, "c": 37.837}, "sites": [["Zn", "3a", 0, 0, 0], ["Zn", "3a", 0, 0, 0.2445], ["Zn", "3a", 0, 0, 0.4963], ["Zn", "3a", 0, 0, 0.748], ["Se", "3a", 0, 0, 0.3092], ["S", "3a", 0, 0, 0.0615], ["S", "3a", 0, 0, 0.558], ["S", "3a", 0, 0, 0.8097]], "relaxed_in": "r²SCAN", "starting_structure": "a calculated one from the Alexandria database"}, "values": {"host_band_gap_eV": 3.34, "stable_charges": null, "transition_levels": [{"charges": "+1/-1", "above_valence_band_eV": null, "below_conduction_band_eV": null}]}, "ground_state": {"method": "r²SCAN", "program": "our DFT code", "energy_above_hull_meV_per_atom": 10, "magnetic_order": "none"}, "notes_on_the_results": {"notes": ["Charges from +1 to −3 were calculated, in a supercell of 56 atoms whose images lie 10.2 Å apart. There, at one mean-value k-point, away from Γ, VASP relaxed 19 defect structures with PBEsol, and then, with r²SCAN, the best at each charge that the defect held. A relaxation stops, often at its first step in the second functional, once it is predicted to gain under 4 meV more in the first or 8 meV in the second, and that gain is counted. One that runs out of steps may have up to 50 meV left. The size correction (after Kumagai and Oba) uses a static permittivity of 8.8.", "As the Fermi level rises through the gap, the defect's charge seems to go from +1 to −1. (+1/−1) isn't settled: at a charge of 0, the search for a trapped electron found only one that has at most a quarter of its orbital on any one atom, and whose depth this method can't give. Such a carrier can still be a small polaron that one atom shares with its neighbours. By r²SCAN or r²SCAN+rVV10, with the self-interaction taken out, most that we examined had over two thirds of their orbital on seven atoms. Whatever that state's energy, the charges +1 and −1 cross 2.55 eV above the valence-band top and 0.79 eV below the conduction-band bottom, so the donor level is at least that deep. The charge of −1 may not be stable at all, since the state at a charge of 0 may lie lower.", "Counting from the valence-band top, the study from r²SCAN's energies, in HSE06's gap of 2.7 eV, has (+1/−1) unsettled at 2.01 eV.", "At a charge of +1, it has 3 Zn at 2.15 Å, where Se had 4 Zn at 2.41 to 2.45 Å (of which 1 Zn is now 3.56 Å away), and lies 0.6 Å off the site. At a charge of −1, it has 2 Zn at 1.93 to 2.02 Å, where Se had 4 Zn at 2.41 to 2.45 Å (of which 2 Zn are now 2.78 Å away), and lies 1.2 Å off the site, and 2 Zn atoms have moved 0.7 Å towards the defect's site."]}, "run_times": {"this_property": ["Our DFT code, r²SCAN DFPT permittivity and Born charges with their ground state (8 atoms, 98 k-points, 392-point k-mesh for the density and further k-points of its own for the field's response): 23 s on 16 vCPUs (AMD EPYC).", "Our DFT code, RPA@r²SCAN dielectric matrix at one q-point with its ground state (8 atoms, 4 k-points, 679 empty bands, 150 eV screening cutoff): 6 s on 16 vCPUs (AMD EPYC).", "Our DFT code, DD-RSH-CAM single point (8 atoms, 100 k-points): 17 min on 16 vCPUs (Intel Xeon).", "Our DFT code, r²SCAN single point (8 atoms, 100 k-points): 6 s on 4 vCPUs (AMD EPYC).", "Our DFT code, HSE06 single point (8 atoms, 100 k-points): 10 min on 16 vCPUs (AMD EPYC).", "Our DFT code, r²SCAN single point with band energies (8 atoms, 128 k-points, bands at 4 k-points): 7 s on 4 vCPUs (Intel Xeon 6975P-C).", "Our DFT code, r²SCAN DFPT Γ-point phonons, permittivity and Born charges with their ground state (8 atoms, 98 k-points, 392-point k-mesh for the density and further k-points of its own for the field's response): 34 s on 16 vCPUs (AMD EPYC).", "pydefect, finite-size charge corrections, 27 runs: 2 to 5 s each on 4 vCPUs, summing to 73 s.", "Its runs, timed or not, include those on the perfect crystal, and the semilocal search for the defect's structures."]}}